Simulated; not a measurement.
{"formula": "BaCo4Sb12", "space_group": "Im-3", "property": "magnetic ordering temperature, exchange couplings and magnons", "method": {"name": "r²SCAN linear response, with a classical Monte Carlo", "program": "The DFT code and UppASD 6.0.2"}, "notes": ["The spins are turned slightly, with all the electrons free to relax, and the energy is mapped on E = −Σ J e·e over pairs of unit vectors, so a positive J favours parallel spins.", "The Curie–Weiss temperature is much rougher than an ordering temperature, and can have the wrong sign where couplings compete.", "A coupling's neighbours are the number of such pairs that an atom of its first site has, on average.", "The values leave out spin–orbit coupling.", "The remaining notes are on the crystal's structure and ground state.", "r²SCAN puts the magnetic metals Cr, Fe and Co too low in energy beside many of their compounds, so one that has been made can seem unstable, most of all where that element is among its competing phases.", "r²SCAN can give a metal moments that are too large, or that the real one lacks, and can choose the wrong order."], "caution": "Some of these results are doubtful; see the notes after them.", "structure": {"cell": {"a": 9.209}, "sites": [["Ba", "2a", 0, 0, 0], ["Co", "8c", 0.25, 0.25, 0.25], ["Sb", "24g", 0, 0.162, 0.3402]], "relaxed_in": "r²SCAN", "starting_structure": "a calculated one from the Alexandria database"}, "values": {"curie_temperature_K": 244, "mean_field_temperature_K": 272, "curie_weiss_temperature_K": 272, "model_keeps_the_order": true, "magnon_bandwidth_meV": 369, "mean_spins_with_what_they_induce_μB": {"Co": 0.5}, "chief_couplings": [{"pair": "Co–Co", "distance_Å": 4.6, "neighbours": 6, "J_meV": 5.78}, {"pair": "Co–Co", "distance_Å": 6.51, "neighbours": 6, "J_meV": 1.38}, {"pair": "Co–Co", "distance_Å": 6.51, "neighbours": 6, "J_meV": 0.42}, {"pair": "Co–Co", "distance_Å": 7.98, "neighbours": 6, "J_meV": 0.29}, {"pair": "Co–Co", "distance_Å": 7.98, "neighbours": 2, "J_meV": 0.2}, {"pair": "Co–Co", "distance_Å": 9.21, "neighbours": 6, "J_meV": 1.73}, {"pair": "Co–Co", "distance_Å": 10.3, "neighbours": 24, "J_meV": 0.12}, {"pair": "Co–Co", "distance_Å": 14.56, "neighbours": 12, "J_meV": 0.44}, {"pair": "Co–Co", "distance_Å": 14.56, "neighbours": 12, "J_meV": -0.04}]}, "ground_state": {"method": "r²SCAN", "program": "dft", "energy_above_hull_meV_per_atom": 39, "magnetic_order": "ferromagnetic"}, "notes_on_the_results": {"notes": ["In this calculation it is a metal.", "All of one atom's couplings add up to: Co +70.2 meV. The model fades them out between 12 and 24 Å, and each sum is of the faded ones, though the chief couplings are given whole.", "In the model this order is stable against every small turn, so no spiral, canting or other order lies lower.", "Moments this small change their size as they turn, which the model leaves out, so the temperatures may be wrong by a factor of two or more.", "The magnons are from linear spin-wave theory without anisotropy, and the stiffness D of ħω = Dq² is 2830 meV Å². That is an exchange stiffness A of 5.8 pJ/m. But the long waves depend too much on distant couplings for that to be given as a value. The higher magnons would be broadened by the electrons' spin flips. The model holds these small moments at a fixed size, so its magnons may be far off.", "The response is on a k-mesh of 256 points, with a smearing of 0.1 eV.", "A metal's distant couplings converge slowly. In our test on 142 metals of up to 16 atoms, by the force theorem, a k-mesh 1.5 times as fine, with the couplings faded out by 36 Å, changed the mean-field temperature by a median 1%. It changed those stiffnesses and magnon speeds that we would give as values by a median 3%, and one in ten by over 14%, and it reversed the order's stability against small turns in 9 of the metals."]}, "run_times": {"this_property": ["r²SCAN single point (17 atoms, 32 k-points, spin-polarised, light settings): 29 s on 4 vCPUs (Intel Xeon).", "r²SCAN single point with exchange couplings (17 atoms, 256 k-points, spin-polarised): 4.1 min on 16 vCPUs (Intel Xeon).", "UppASD, classical Heisenberg Monte Carlo temperature scan with the model's ground state and spin waves (4 spins and 1,236 couplings per cell, supercells of some thousands of spins): 6.1 min on 2 vCPUs (AMD EPYC).", "Together these used 79 vCPU-minutes."]}}